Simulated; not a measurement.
{"formula": "BeCdSn2As4", "space_group": "I-4", "property": "lattice thermal conductivity", "of": {"temperature_K": 300}, "method": {"name": "the phonons' Boltzmann equation with three-phonon, four-phonon and isotope scattering, and wave-like tunnelling between branches, on forces from r²SCAN+rVV10", "program": "The DFT code, phono3py 4.13 and FourPhonon 1.3, with our own scripts for the force constants", "known_error": "In our test of r²SCAN near 300 K on 44 crystals that are bonded in three dimensions, it lay typically 13% above single crystals' measured values and 50% above polycrystals', and one in ten was off by a factor of 2."}, "notes": ["Be and Cd are ordered here on sites with like surroundings, over which a real sample may mix them at random. The conductivity is the ordered model's. Scattering by disorder is left out, so the disordered alloy's may be several times lower, above all where it mixes unlike masses.", "The conductivity is a mean over directions, for the perfect lattice as it is at 0 K, whether or not that survives to this temperature.", "The force constants were fitted to the forces in 178 randomly displaced supercells, with Born charges found by perturbation theory with r²SCAN.", "The strongest bonds set the cubic forces' share, which says little of a loosely held atom.", "The carriers' medians are weighted by the heat that each mode carries, and that of the free path needn't be the product of the other two. These medians follow whichever modes still carry the heat, so more scattering can raise them.", "Branches are counted from the lowest at each wavevector.", "The phonons' mesh has 1,210 wavevectors, and a listed mode's share of the heat is that of all its equivalent wavevectors together. The modes nearest Γ also stand for the longer waves that the mesh misses, so their shares, and those of the lowest frequencies, depend on the mesh.", "The grains' walls are taken to scatter every phonon. The values by axis within one grain have the bulk crystal's tunnelling.", "An element's sites are numbered in the order in which the structure lists them.", "Wavevectors q are in the reciprocal axes of the conventional cell.", "The values leave out spin–orbit coupling.", "The remaining notes are on the crystal's structure and ground state.", "With spin–orbit coupling a gap in r²SCAN+rVV10 is usually too narrow, so it needn't be nearer the real one than the gap without."], "caution": "The crystal's structure or ground state is in some doubt; see the notes after the results.", "values": {"conductivity_W_per_m_K": 12, "conductivity_by_axis_W_per_m_K": {"a": 13, "b": 13, "c": 11}, "isotopically_pure_conductivity_W_per_m_K": 13, "conductivity_in_100_nm_grains_W_per_m_K": 4.8, "conductivity_by_axis_within_one_100_nm_grain_W_per_m_K": {"a": 5.3, "b": 5.3, "c": 3.9}, "frequency_below_which_heat_is_carried_in_100_nm_grains_cm-1": {"50%": 54, "90%": 120}, "percent_of_heat_by_the_lowest_three_branches_in_100_nm_grains": 57, "lattice_thermal_diffusivity_mm2_per_s": 7.9, "isochoric_heat_capacity_MJ_per_m3_K": 1.53, "heat_carriers": {"median_free_path_nm": 190, "median_speed_km_per_s": 2.0, "median_lifetime_ps": 79, "percent_of_heat_capacity_that_carries_half_the_heat": 0.81}, "frequency_below_which_heat_is_carried_cm-1": {"50%": 39, "90%": 85}, "percent_of_heat_by_frequency_cm-1": {"0 to 20": 13, "20 to 40": 41, "40 to 60": 26, "60 to 80": 8, "80 to 100": 6, "100 to 120": 2, "over 120": 4}, "percent_of_heat_by_branch": {"1": 29, "2": 24, "3": 26, "4": 2, "5": 4, "6": 2, "7 to 24": 12}, "modes_that_carry_the_most_heat": [{"branch": 3, "at": "q = (1/11, 0, 0)", "equivalent_wavevectors": 4, "frequency_cm-1": 21, "speed_km_per_s": 4.0, "lifetime_ps": 350, "percent_of_heat": 5.9}, {"branch": 3, "at": "q = (1/11, 0, 1/5)", "equivalent_wavevectors": 8, "frequency_cm-1": 34, "speed_km_per_s": 4.2, "lifetime_ps": 110, "percent_of_heat": 3.6}, {"branch": 1, "at": "q = (1/11, 0, 1/5)", "equivalent_wavevectors": 8, "frequency_cm-1": 16, "speed_km_per_s": 2.0, "lifetime_ps": 480, "percent_of_heat": 3.5}, {"branch": 1, "at": "q = (1/11, 0, 0)", "equivalent_wavevectors": 4, "frequency_cm-1": 14, "speed_km_per_s": 2.6, "lifetime_ps": 440, "percent_of_heat": 3.1}, {"branch": 3, "at": "q = (0, 0, 1/5)", "equivalent_wavevectors": 2, "frequency_cm-1": 24, "speed_km_per_s": 4.1, "lifetime_ps": 290, "percent_of_heat": 2.9}, {"branch": 2, "at": "q = (1/11, 0, 0)", "equivalent_wavevectors": 4, "frequency_cm-1": 14, "speed_km_per_s": 2.7, "lifetime_ps": 340, "percent_of_heat": 2.5}, {"branch": 3, "at": "q = (1/11, 1/11, 0)", "equivalent_wavevectors": 4, "frequency_cm-1": 33, "speed_km_per_s": 4.2, "lifetime_ps": 150, "percent_of_heat": 2.3}, {"branch": 3, "at": "q = (1/11, 1/11, 1/5)", "equivalent_wavevectors": 8, "frequency_cm-1": 43, "speed_km_per_s": 4.3, "lifetime_ps": 76, "percent_of_heat": 2.3}], "heat_capacity_weighted_anharmonic_linewidth_percent_of_frequency": 0.55, "cubic_forces_at_classical_thermal_displacements_percent_of_harmonic": 17, "four_phonon_percent_of_heat_carrying_phonons_scattering": 14, "tunnelling_percent_of_conductivity": 0}, "structure": {"cell": {"a": 5.817, "c": 11.733}, "sites": [["Be", "2a", 0, 0, 0], ["Cd", "2c", 0, 0.5, 0.25], ["Sn", "2b", 0, 0, 0.5], ["Sn", "2d", 0, 0.5, 0.75], ["As", "8g", 0.2238, 0.2248, 0.8854]], "relaxed_in": "r²SCAN+rVV10", "starting_structure": "a calculated one from the Open Quantum Materials Database"}, "ground_state": {"method": "r²SCAN+rVV10", "program": "dft", "energy_above_hull_meV_per_atom": 22, "magnetic_order": "none"}, "notes_on_the_results": {"notes": ["The conductivity would be 18% higher without four-phonon scattering, and 1% lower in the relaxation-time approximation.", "Our own correction for the longest sound waves, which phono3py's mesh samples poorly, gives 13% of the conductivity.", "By the fitted force constants, the lowest optical mode at Γ is 61 cm⁻¹, moving the atoms mostly perpendicular to c, with 37% of its kinetic energy on As, 31% on Sn (27% on Sn1) and 30% on Cd; and the lowest mode of the waves that double the cell, at q = (1/2, 1/2, 0), is 43 cm⁻¹, moving the atoms mostly perpendicular to c, with 41% of its kinetic energy on Cd, 34% on As and 25% on Sn (25% on Sn2).", "A separate calculation of its harmonic spectrum, by frozen waves, found no imaginary mode at its own wavevectors.", "The remaining notes are on the crystal's structure and ground state.", "In r²SCAN+rVV10, a gap as narrow as this crystal's is often half the real one, or less."]}, "run_times": {"this_property": ["Drawing of randomly displaced supercells: 1 s on 4 vCPUs (Intel Xeon).", "r²SCAN+rVV10 single point, 182 runs: from 16 s (24 atoms, 36 k-points) to 71 s (40 atoms, 60 k-points) on 16 vCPUs, summing to 87 min.", "r²SCAN DFPT permittivity and Born charges with their ground state (8 atoms, 200 k-points, further k-points of its own for the field's response): 1.8 min on 16 vCPUs (AMD EPYC).", "phono3py and FourPhonon, phonon Boltzmann transport with three-phonon scattering and randomly sampled four-phonon processes, after a fit of force constants to given forces (8 atoms, 1,210 three-phonon q-points): 4.1 min on 16 vCPUs (AMD EPYC).", "Together these used 25 vCPU-hours."]}}